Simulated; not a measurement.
{"formula": "BaMg6Ag4", "space_group": "P-6m2", "property": "surface energy and work function", "of": {"face": "(0 0 0 1)", "terminations": ["BaMg3Ag, with Mg3Ag3 at 2.29 Å beneath it as cut", "Mg3Ag3, with BaMg3Ag at 2.29 Å beneath it as cut"]}, "method": {"name": "r²SCAN on a slab", "program": "dft", "known_error": "In our r²SCAN tests, work functions were 0.2 eV too low on average and up to 0.7 (37 faces of 16 crystals), and five elements' mean surface energies within 21% of measurement; compounds' are untested."}, "notes": ["The surface stress is rough: in our test on one face of a metal, it went from 0.8 to 1.9 N/m with the mesh and the thickness.", "The cut breaks 16.4 Mg–Ag (2.89 to 2.90 Å), 11.0 Mg–Mg (3.33 Å), 5.5 Ba–Ag (3.68 Å) and 5.5 Ba–Mg (3.64 Å) bonds per nm², for the two new faces together.", "The slab's two sides differ, so its energy and stress are their means, and any pair of numbers is in the order of the terminations.", "The slab is bare and stoichiometric. A learned potential (PET-OMat) chose its cut and starting positions, from which r²SCAN relaxed it, with its middle held. A reconstruction may have been missed, and no other thickness was tried."], "values": {"mean_surface_energy_J_per_m2": 0.76, "work_function_eV": [3.06, 3.79], "mean_tensile_surface_stress_averaged_over_directions_N_per_m": 0.4, "outer_atoms_move_out_from_slab_middle_A": [{"Ba": 0.16, "Mg": -0.18, "Ag": -0.09}, {"Mg": -0.01, "Ag": -0.16}]}, "structure": {"cell": {"a": 7.949, "c": 4.58}, "sites": [["Ba", "1a", 0, 0, 0], ["Mg", "3j", 0.5332, 0.4668, 0], ["Mg", "3k", 0.2053, 0.7947, 0.5], ["Ag", "1c", "1/3", "2/3", 0], ["Ag", "3k", 0.7912, 0.2088, 0.5]], "relaxed_in": "r²SCAN", "starting_structure": "a calculated one from the Alexandria database", "slab": {"atoms": 33, "thickness_A": 13.7, "surface_cell": {"a": 7.95, "b": 7.95, "gamma": 120.0}}}, "ground_state": {"method": "r²SCAN", "program": "dft", "energy_above_hull_meV_per_atom": 31, "magnetic_order": "none"}, "run_times": {"this_property": ["The learned potential PET-OMat, first guess at the structure, which DFT may not use (11 atoms): 9 s on 4 vCPUs (AMD EPYC).", "The learned potential PET-OMat, screening and relaxations of candidate slabs, 3 runs (at most 112 atoms): from 34 s (1 face) to 4.5 min (11 faces) on 16 vCPUs (AMD EPYC), summing to 6.0 min.", "r²SCAN relaxation in a fixed cell, 4 runs (cell with vacuum, 4 steps): from 22 s (22 atoms, 40 k-points) to 46 s (33 atoms, 24 k-points) on 16 vCPUs (AMD EPYC), summing to 2.2 min.", "r²SCAN single point, 5 runs: from 63 s (22 atoms, 84 k-points, cell with vacuum) to 3.2 min (33 atoms, 48 k-points, cell with vacuum) on 16 vCPUs, summing to 8.3 min.", "r²SCAN single point, 3 runs (11 atoms): from 31 s (735 k-points) to 1.8 min (840 k-points) on 4 vCPUs (AMD EPYC), summing to 4.1 min.", "Together these used 4.7 vCPU-hours.", "These runs were for 4 cuts of its faces together."]}}